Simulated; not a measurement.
{"formula": "Ba6NiPd", "space_group": "P-31c", "property": "relaxed structure and formation energy", "method": {"name": "r²SCAN", "program": "dft", "known_error": "On magnetic metals in our tests, it missed measured formation enthalpies by 0.08 eV per atom and volumes by 2% on average. Its competing phases and elements may have used any of our builds. Put on one zero, their energies agreed within 0.13 meV per atom in nine of ten, but about one magnetic run in fifty ended in another state."}, "notes": ["A learned potential took the relaxation's first steps, and DFT finished it. No distortion of lower symmetry was looked for, except any that an order of spins or orbitals brings, so the crystal may be unstable against one.", "The hull is built from a list of measured and predicted phases of these elements, in the same method. Most of those were relaxed by a learned potential and then loosely by DFT, which in a few left the potential's cell as it was.", "In our tests the cohesive energies of 22 transition metals missed by 0.4 eV per atom on average, and a compound carries its elements' errors in proportion.", "The states at the Fermi level are averaged over about 0.1 eV.", "The formation energy is relative to bcc Ba, ferromagnetic fcc Ni and fcc Pd (ferromagnetic in r²SCAN, unlike the real metal; the moments lower that metal by about 10 meV per Pd atom).", "Our list of phases has no other structure of this formula, so none was compared.", "r²SCAN can give a metal moments that are too large, or that the real one lacks, and can choose the wrong order."], "structure": {"cell": {"a": 7.812, "c": 14.953}, "sites": [["Ba", "12i", 0.0099, 0.3306, 0.1229], ["Ni", "2b", 0, 0, 0], ["Pd", "2c", "1/3", "2/3", 0.25]], "relaxed_in": "r²SCAN", "before_relaxation": {"source": "a calculated one from the Alexandria database", "space_group": "P-31c", "cell": {"a": 7.849, "c": 14.947}, "sites": [["Ba", "12i", 0.0082, 0.3291, 0.1238], ["Ni", "2b", 0, 0, 0], ["Pd", "2c", "1/3", "2/3", 0.25]]}}, "values": {"formation_energy_eV_per_atom": -0.144, "energy_above_hull_meV_per_atom": 38, "cohesive_energy_eV_per_atom": 2.77, "band_gap_eV": 0.0, "states_at_fermi_level_per_eV_per_atom": 0.63, "unenhanced_sommerfeld_coefficient_mJ_per_K2_per_mol_of_atoms": 1.48, "density_g_per_cm3": 4.16, "volume_Å3_per_atom": 49.39, "magnetic_order": "ferromagnetic", "kind_of_order_is_decided_in_this_method": true, "net_moment_μB_per_formula_unit": 0.47, "dimensions_of_bonding": 3, "is_polar": false, "nearest_neighbours_Å": {"Ba–Ni": 3.14, "Ba–Pd": 3.2}, "neighbours": {"Ba": "1 Ni at 3.14 Å and 1 Pd at 3.20 Å (Ni–Ba–Pd 135°)", "Ni": "6 Ba at 3.14 Å [octahedron]", "Pd": "6 Ba at 3.20 Å [octahedron]"}, "energy_above_that_mixture_meV_per_atom": 38}, "run_times": {"relaxation_and_ground_state": ["The learned potential PET-OMat, first guess at the structure, which DFT may not use (16 atoms): 9 s on 4 vCPUs (Intel Xeon).", "r²SCAN single point, 2 runs (16 atoms): 27 s (75 k-points, light settings) and 93 s (18 k-points, spin-polarised) on 4 vCPUs (AMD EPYC).", "r²SCAN single point, 9 runs (spin-polarised, light settings): from 22 s (16 atoms, 100 k-points) to 7.1 min (32 atoms, 48 k-points) on 16 vCPUs (AMD EPYC), summing to 20 min.", "r²SCAN relaxation, 7 runs: from 17 s (16 atoms, 150 k-points, 2 steps) to 15 min (32 atoms, 75 k-points, spin-polarised, 4 steps) on 16 vCPUs (AMD EPYC), summing to 32 min.", "r²SCAN relaxation (32 atoms, 75 k-points, spin-polarised, 6 steps): 79 min on 32 vCPUs (AMD EPYC).", "r²SCAN single point with band energies (16 atoms, 150 k-points, bands at 54 k-points, spin-polarised): 99 s on 16 vCPUs (AMD EPYC).", "Together these used 57 vCPU-hours."]}}